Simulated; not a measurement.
{"step": "SiH2F* → SiH2* + F*", "face": "Rh(211)", "about": "Part of a network of reactions for the thermal atomic layer deposition of Rh on itself. The slab was cut from the crystal at rev-vdW-DF2's lattice (a = 3.811 Å), and is 8.4 Å thick, with its lowest 50% of atoms held. It has (111) terraces three atoms wide, between (100) steps. In rev-vdW-DF2's tests of this slab with Cl, CO and an adatom, a finer k-mesh than the energies' moved an energy of adsorption by up to 0.02 eV (1.3%), a wider cell (where the site was the same) by 0.006 eV (0.4%), and more held layers by 0.03 eV (1.7%), where the percentages are of those energies' mean size. The clean slab has no moment in rev-vdW-DF2, but r²SCAN+rVV10 has a magnetic state that is 2 meV an atom lower, which isn't used.", "method": "Plane-wave PAW DFT in our DFT code. rev-vdW-DF2 made the structures and vibrations, from starts that learned potentials proposed, and r²SCAN+rVV10, optB88-vdW and RPBE are single points on those structures. optB88-vdW is close kin to rev-vdW-DF2, so their agreement shows little, and RPBE has no dispersion, so it binds large fragments too weakly. A star marks what is adsorbed. Each fragment is alone in its cell on a clean face, where a film that grows is crowded and rough. Energies are electronic, with no zero-point energy unless they say so. The slab is Rh72, with its lowest 36 atoms held, in a cell of 1.07 nm² by 25 Å, with a dipole correction. Its k-mesh is 2×2 shifted for structures and 3×3 for energies, which are extrapolated from a Gaussian smearing of 0.2 eV. Each energy had a search for lower electronic states. rev-vdW-DF2's also tested for a magnet, and the other methods have spin only where it found one. Wavenumbers are with the slab held still, so by the reduced mass the stretch of a bond to one of its atoms is too low, by up to about half where that atom is much the lighter. Reactants and products are each at their lowest found, and apart, from runs that aren't among those timed here. Atoms count as bonded within 1.22 times the sum of their covalent radii plus 0.1 Å, and hollows of different stacking aren't told apart.", "search": "The learned potential PET-MAD began 18 scans and 40 guesses with the bonds half made, and refined the lowest, which it also tried at 24 other places. Another learned potential climbed from 32 copies of the lowest tops. DFT tried 2 of the lowest paths, and a lower one may exist. Moves between sites and conformers are taken to be faster than the step. One calculator jumped between all these structures, which is the likely cause of any warning on its trajectory's energy.", "known_errors": ["Against 15 barriers of small molecules on Ru, Rh, Ir and NiAl, derived from measurements (three are those of functionals that match molecular beams, one of them RPBE), the mean absolute error was 0.41 eV (46% of the mean size) in rev-vdW-DF2, 0.50 (55%) in r²SCAN+rVV10, 0.35 (39%) in optB88-vdW and 0.16 (18%) in RPBE. On average rev-vdW-DF2 put the 7 from the gas 0.56 eV (77%) too low, the 5 splittings on the surface 0.29 eV (31%) too low and the 3 recombinations 0.28 eV (22%) too high. In rev-vdW-DF2, 29 differences between them of over 0.2 eV (0.87 on average) were 58% off, and 86% had the right sign. So rev-vdW-DF2 missed our pass mark (0.2 eV and 25%, with differences under 50% off and 85% right in sign). RPBE met it. Trends between faces are barely tested. No measured case had a halogen, a precursor or a large ligand, or was on Mo or a silicide.", "A random 162 steps were searched again on PET-MAD alone, about three times as hard and from another seed. In rev-vdW-DF2 its top was over 0.1 eV lower (about 14% of a typical barrier) in 24, and that much higher in 11. Only 10 of the lower ones were converged saddles that lead to the products, and those were at most 0.5 eV lower.", "As a test of the program alone, VASP made r²SCAN+rVV10 single points on the same structures for 1099 steps of smaller fragments without spin. Its barriers differed from our DFT code's by a mean 0.004 eV (0.6% of their mean size), and by at most 0.03."], "outcome": "On the lowest proposed path DFT couldn't converge this step's saddle, so the barrier is only an estimate, which may be too high or too low. The top is no stationary point: DFT relaxed it with its reacting coordinates held where PET-MAD's path was highest, and with springs on any other bond within the adsorbate that was about to part. ", "reaction_energy_eV": {"rev-vdW-DF2": 0.47, "r²SCAN+rVV10": 0.42, "optB88-vdW": 0.55, "RPBE": 0.63, "range": "0.21 eV, 41% of their mean size (0.13 eV without RPBE)", "signs": "agree"}, "in_rev-vdW-DF2": {"apart": {"SiH2F*": "Si to 3 Rh; H to 1 Rh", "F*": "F to 2 Rh", "SiH2*": "Si to 4 Rh; H to 1 Rh (×2)"}, "at_the_top": {"bonds_to_the_slab_Å": {"F1–Rh(s)": [1.99], "Si2–Rh(s)": [2.3, 2.31, 2.42], "H4–Rh(s)": [1.67]}, "own_bonds_Å": {"Si2–H3": 1.49, "Si2–H4": 1.77}, "bader_charge_e": 0.15, "bader_charges_e": {"F1": -0.63, "Si2": 1.68, "H3": -0.59, "H4": -0.31}, "work_function_eV": {"clean": 5.15, "with_it": 5.44}, "d_band_centre_of_the_bonded_atoms_when_clean_eV": -1.73, "largest_move_of_a_slab_atom_Å": 0.19, "wavenumbers_cm-1": "139i 97 126 215 341 362 411 497 533 856 1681 2153"}}, "run_times": ["a search for a fragment's poses with the learned potential PET-MAD (76 atoms): 229 s on 16 vCPUs (AMD EPYC).", "a search for a step's saddles with the learned potential PET-MAD (76 atoms): 1,638 s on 16 vCPUs (Intel Xeon).", "rev-vdW-DF2 search for a saddle and its ends in our DFT code, with the learned potential PET-MAD choosing the steps, 2 runs (76 atoms): 307 to 1,884 s each on 16 vCPUs (AMD EPYC).", "rev-vdW-DF2 relaxation of a slab in our DFT code (72 atoms): 34 s on 16 vCPUs (AMD EPYC).", "rev-vdW-DF2 single point on a slab in our DFT code, with a search for lower electronic states, 3 runs (72 to 76 atoms): 25 to 800 s each on 16 vCPUs (AMD EPYC, Intel Xeon).", "r²SCAN+rVV10 single point on a slab in our DFT code, with a search for lower electronic states, 2 runs (72 to 76 atoms): 122 to 769 s each on 16 vCPUs (AMD EPYC, Intel Xeon).", "optB88-vdW single point on a slab in our DFT code, with a search for lower electronic states, 2 runs (72 to 76 atoms): 38 to 144 s each on 16 vCPUs (AMD EPYC, Intel Xeon).", "RPBE single point on a slab in our DFT code, with a search for lower electronic states, 2 runs (72 to 76 atoms): 29 to 57 s each on 16 vCPUs (AMD EPYC, Intel Xeon).", "searches for saddles and their ends with a learned potential, and not DFT (76 atoms): 21 s on one shared H100.", "rev-vdW-DF2 force constants of an adsorbate by finite differences in our DFT code (76 atoms): 338 s on 16 vCPUs (AMD EPYC)."]}